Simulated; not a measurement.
{"formula": "AgIn5S8", "space_group": "F-43m", "property": "point defect", "of": {"defect": "F on S's site", "site": ["S", "16e", 0.8676, 0.8676, 0.8676]}, "method": {"name": "HSE06 supercell at one k-point, with the atoms held where r²SCAN left them after a search in PBEsol, and corrected for its size", "program": "VASP 6.6.1, with our DFT code for the band gap and the permittivities, and pydefect 0.10.1 for the correction"}, "notes": ["Only the nearest neighbours are listed, so longer bonds may be left out.", "A shallow level's depth isn't the hybrid's own, since the model takes its mass and permittivity from the study in r²SCAN.", "The remaining notes are on the crystal's structure and ground state.", "r²SCAN puts Cu's and Ag's filled d levels too high, so such a compound's gap is typically 0.6 to 1.1 eV too narrow, and can close."], "caution": "Some of these results are doubtful; see the notes after them.", "values": {"host_band_gap_eV": 0.95, "stable_charges": [1, 0], "transition_levels": [{"charges": "+1/0", "above_valence_band_eV": 0.94, "below_conduction_band_eV": 0.01, "kind": "shallow donor"}]}, "structure": {"cell": {"a": 10.882}, "sites": [["Ag", "4a", 0, 0, 0], ["In", "4c", 0.25, 0.25, 0.25], ["In", "16e", 0.6309, 0.6309, 0.6309], ["S", "16e", 0.3839, 0.3839, 0.3839], ["S", "16e", 0.8676, 0.8676, 0.8676]], "relaxed_in": "r²SCAN", "starting_structure": "a calculated one from the Materials Project"}, "ground_state": {"method": "r²SCAN", "program": "our DFT code", "energy_above_hull_meV_per_atom": 0, "magnetic_order": "none"}, "notes_on_the_results": {"notes": ["Charges from +1 to −1 were calculated, in a supercell of 56 atoms whose images lie 10.9 Å apart. There, at one mean-value k-point, away from Γ, VASP relaxed eleven defect structures with PBEsol, and then, with r²SCAN, the best at each charge that the defect held. A relaxation stops, often at its first step in the second functional, once it is predicted to gain under 4 meV more in the first or 8 meV in the second, and that gain is counted. One that runs out of steps may have up to 50 meV left. The size correction (after Kumagai and Oba) uses a static permittivity of 12.8, from our DFT code's perturbation theory with r²SCAN. That functional gives this crystal a direct gap of only 0.51 eV, so the permittivity is a rough one, from a coarse k-mesh that avoids the points of high symmetry. Of two sites it is on the one that is lowest at a charge of +1, by 0.63 eV in PBEsol. Its other charges were started only there, and on another site its levels may differ.", "VASP then ran HSE06 on two of the defect's structures and on the perfect cell, with the atoms held. Those are the states that were stable in r²SCAN or might become so, and the hybrid hasn't tested any other charge. The valence-band top is the perfect cell's highest level, moved by r²SCAN's step from its k-point to the true top, and the gap of 0.9 eV is HSE06's by our DFT code.", "As the Fermi level rises through the gap, the defect's charge goes from +1 to 0. (+1/0) is shallow: no deeper state of its electron was found, and a hydrogen-like model with a calculated band mass of 0.14 free-electron masses binds it by roughly 0.011 eV. No negative state was found to be stable in the gap.", "Counting from the valence-band top, the study from r²SCAN's energies, in the same gap, has (+1/0) shallow, about 0.011 eV from the conduction-band bottom by a hydrogen-like model.", "At a charge of +1, it has 3 In at 2.35 Å, where S had 1 Ag at 2.50 Å and 3 In at 2.58 Å (of which 1 Ag is now 3.59 Å away), and lies 0.5 Å off the site.", "In HSE06 some of the charge is in a band at a charge of 0, so that state is left out.", "At a charge of −1 the extra electrons spread widely from each of the search's usual starting structures that settled in PBEsol, whose conduction band lies too low. So four distorted starting structures were relaxed again at a k-point where that band lies 0.77 eV higher. None gave a settled structure with those electrons localised in the gap. A DX centre isn't ruled out.", "These further numbers aren't settled. A state at a charge of 0 isn't counted, since some of the charge is in a band. If it is counted, then by HSE06's own states, at +1 and 0, (+1/0) lies 0.68 eV inside the conduction band. The energy of so spread an electron depends on the cell. At its one k-point, the perfect crystal's lowest empty level lies 0.97 eV above the conduction-band bottom, and the electron gains up to 0.10 eV by exchange with itself.", "The remaining notes are on the crystal's structure and ground state.", "Learned potentials relaxed some other structures of this formula and put them higher, and DFT didn't calculate them, so one may still be lower."], "on_the_method": {"known_error": "Twenty donors' levels were 0.13 eV from measured ones on average, but the eight deeper than 0.1 eV were 0.3 off and the worst 1.2."}}, "run_times": {"this_property": ["Our DFT code, r²SCAN single point (14 atoms, 3×3×3 k-mesh): 5 s on 4 vCPUs (AMD EPYC 9R45).", "Our DFT code, HSE06 single point with band energies (14 atoms, 4×4×4 k-mesh, bands at 1 k-point): 77 s on 16 vCPUs (Intel Xeon).", "Our DFT code, HSE06 single point (14 atoms, 4×4×4 k-mesh): 43 s on 16 vCPUs (Intel Xeon).", "Our DFT code, r²SCAN single point with band energies (14 atoms, 4×4×4 k-mesh, bands at 4 k-points): 20 s on 4 vCPUs (Intel Xeon).", "Our DFT code, r²SCAN DFPT permittivity and Born charges with their ground state (14 atoms, 3×3×3 k-mesh): 5.4 min on 4 vCPUs (Intel Xeon).", "Our DFT code, r²SCAN DFPT Γ-point phonons with their ground state (14 atoms, 3×3×3 k-mesh): 10 min on 16 vCPUs (Intel Xeon).", "pydefect, finite-size charge corrections, 11 runs: 2 s each on 4 vCPUs (Intel Xeon), summing to 22 s.", "Its runs, timed or not, include those on the perfect crystal, and the semilocal search for the defect's structures."]}}